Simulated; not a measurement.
{"formula": "K3YF6", "space_group": "P2_1/c", "property": "relaxed structure and ground state", "method": {"name": "B3LYP", "program": "dft", "in_general": "The crystal is relaxed with density functional theory in a plane-wave PAW code, using B3LYP, a hybrid functional that was fitted to molecules, with a fifth of exact exchange, with spin. DFT starts from a learned potential's guess (PET-MAD or PET-OMat) where that lies near the starting structure, and from the starting structure too where the guess goes far. A few collinear magnetic orders are tried wherever a moment survives, and the relaxation keeps the starting symmetry unless such an order lowers it. All this is at 0 K, for perfectly ordered crystals, without zero-point energy, spin–orbit coupling, a Hubbard U or long-range dispersion forces. Here r²SCAN relaxes each crystal first and searches its magnetic orders. B3LYP then relaxes it again on a coarser k-mesh, and its energy is corrected to the usual mesh by the change that r²SCAN shows between the two. In HSE06, where we tested it, that leaves an error of about 2 meV per atom in an insulator, and up to 20 in a metal. Where both functionals give a crystal no moments and a gap of over 0.15 eV, and r²SCAN shows that the coarser mesh displaces its structure, that is corrected in the same way."}, "structure": {"cell": {"a": 6.383, "b": 6.621, "c": 11.067, "beta": 124.3}, "sites": [["K", "2a", 0, 0, 0], ["K", "4e", 0.2244, 0.0506, 0.7423], ["Y", "2d", 0.5, 0, 0.5], ["F", "4e", 0.1736, 0.1788, 0.4504], ["F", "4e", 0.2517, 0.7339, 0.4226], ["F", "4e", 0.3971, 0.0642, 0.2787]], "relaxed_in": "B3LYP", "starting_structure": "a calculated one from the Materials Project", "before_relaxation": {"space_group": "P2_1/c", "cell": {"a": 6.282, "b": 6.567, "c": 10.779, "beta": 124.17}, "sites": [["K", "2a", 0, 0, 0], ["K", "4e", 0.2237, 0.0563, 0.7431], ["Y", "2d", 0.5, 0, 0.5], ["F", "4e", 0.1695, 0.1776, 0.4501], ["F", "4e", 0.252, 0.7318, 0.4235], ["F", "4e", 0.3944, 0.0634, 0.2741]]}}, "values": {"volume_Å3_per_atom": 19.32, "density_g_per_cm3": 2.75, "formation_energy_eV_per_atom": -3.621, "band_gap_eV": 8.73, "least_direct_gap_eV": 8.81, "magnetic_order": "none"}, "notes_on_the_results": {"notes": ["Relaxed K₃YF₆: space group P2_1/c, 20 atoms in the primitive cell, 19.32 Å³ per atom, 2.75 g/cm³", "Neighbours: K1 has 6 F (2 at 2.60 and 4 at 2.70 Å) [KF₆ octahedron, angles 83 to 97°]. K2 has 7 F at 2.66 to 3.18 Å [1 more F at 3.53 Å]. Y has 6 F (2 at 2.18, 2 at 2.19 and 2 at 2.20 Å) [YF₆ octahedron]. F1 has 1 Y at 2.18 Å and 4 K (2 at 2.60 to 2.68 and 2 at 3.08 to 3.18 Å). F2 has 1 Y at 2.20 Å and 3 K (1 at 2.68, 1 at 2.70 and 1 at 2.89 Å). F3 has 1 Y at 2.19 Å and 3 K (1 at 2.66, 1 at 2.70 and 1 at 2.72 Å). The shortest K–K distance is 3.71 Å and K–Y 3.80 Å.", "Formation energy: −3.621 eV per atom, from bcc K (space group Im-3m), hcp Y (space group P6_3/mmc, antiferromagnetic in the lowest state that our search found in B3LYP, unlike the real metal) and F₂ molecules.", "Magnetism: no moments.", "r²SCAN had relaxed the crystal to 18.48 Å³ per atom.", "Band gap (B3LYP): 8.73 eV, indirect, from the zone-boundary point k = (0.5, 0, 0) to Γ. The least direct gap is 8.81 eV, at Γ. On this structure r²SCAN's gap is 7.22 eV, and its least direct gap is 7.29 eV. Here k is in the reciprocal axes of the conventional cell."]}, "run_times": {"this_calculation": ["r²SCAN single point, 2 runs (20 atoms): 5 s (8 k-points) and 13 s (24 k-points, spin-polarised) on 4 vCPUs (AMD EPYC).", "r²SCAN single point, 2 runs (20 atoms, 96 k-points): 6 to 10 s each on 16 vCPUs.", "r²SCAN relaxation (20 atoms, 24 k-points, 4 steps): 4 s on 16 vCPUs (AMD EPYC).", "B3LYP relaxation (20 atoms, 8 k-points, 5 steps): 41 s on 16 vCPUs (AMD EPYC).", "r²SCAN single point with band energies, 2 runs (20 atoms, 24 k-points): 5 s (bands at 25 k-points) and 8 s (bands at 79 k-points) on 16 vCPUs (AMD EPYC).", "B3LYP single point with band energies (20 atoms, 18 k-points, bands at 2 k-points): 15 s on 16 vCPUs (AMD EPYC).", "Together these used 25 vCPU-minutes."]}}